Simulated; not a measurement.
{"formula": "La2Fe2Si2C", "space_group": "C2/m", "property": "Bader charges", "method": {"name": "r²SCAN, with Bader's analysis of the density", "program": "our DFT code", "known_error": "In our tests on over 100 crystals, our DFT code's and VASP's mean charges of an element differed by 0.01 e in the median, and by about 0.3 e at most, in perchlorates, where our DFT code's match a calculation with all the electrons."}, "notes": ["A Bader charge is not an oxidation state: in a salt it's usually smaller, and in an alloy it also counts how the atoms share the space.", "Our own script averages the atoms' charges, and gives any maximum of the density on a bond between two like atoms of a non-metal or metalloid to those atoms.", "Electrons between the atoms, as in an electride, count as an atom's unless the density has a maximum there.", "The remaining notes are on the crystal's structure and ground state.", "r²SCAN can give a metal moments that are too large, or that the real one lacks, and can choose the wrong order."], "caution": "The crystal's structure or ground state is in some doubt; see the notes after the results.", "structure": {"cell": {"a": 11.236, "b": 4.085, "c": 7.198, "beta": 128.99}, "sites": [["La", "4i", 0.4443, 0, 0.7014], ["Fe", "4i", 0.19, 0, 0.0863], ["Si", "4i", 0.1864, 0, 0.7555], ["C", "2a", 0, 0, 0]], "relaxed_in": "r²SCAN", "starting_structure": "a calculated one from the Materials Project"}, "values": {"mean_charges_e": {"La": 1.54, "Fe": -0.05, "Si": -0.79, "C": -1.41}, "mean_basin_volumes_Å3": {"La": 21.6, "Fe": 13.9, "Si": 21.8, "C": 13.6}}, "ground_state": {"method": "r²SCAN", "program": "our DFT code", "energy_above_hull_meV_per_atom": 0, "magnetic_order": "antiferromagnetic"}, "notes_on_the_results": {"notes": ["The remaining notes are on the crystal's structure and ground state.", "In its magnetic order, a distortion strains the crystal by up to 0.6% and shifts atoms by up to 0.04 Å, which is averaged out in the structure that is given."]}, "run_times": {"this_property": ["Our DFT code, r²SCAN single point with Bader charges (14 atoms, 480 k-points, spin-polarised): 1.9 min on 16 vCPUs (AMD EPYC)."]}}